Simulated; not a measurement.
{"formula": "ScRhBi", "space_group": "F-43m", "property": "optical response and colour of a metal", "method": {"name": "r²SCAN", "program": "dft", "known_error": "In our tests on 21 metals, its reflectance near 633 nm missed the measured one by 4 percentage points in the median, but by 19 to 28 in copper, TiN and AuAl₂, and in an earlier test by 38 in VN."}, "notes": ["The spectrum is that of independent particles, without local fields or spin–orbit coupling. The free electrons' damping isn't calculated, but taken as 0.1 eV. The transitions between bands are smeared by 0.1 eV, and their lifetimes, which would smooth peaks and dips, are left out.", "A reflectance is a flat surface's at normal incidence, and the colour is that of its mirror reflection in daylight. They and ε are means over polarisations. The film is free-standing and has that mean ε, and the sunlight is AM1.5G. The sphere is far smaller than the wavelength, and a value for a range is a mean over photon energy. The dip is the lowest clear local minimum from 390 to 750 nm, and its place is only rough.", "The lowest plasmon is taken as the first energy at which ε₁ rises through zero with an ε₂ under 2, or under 5 if that zero is sharp. The strongest peak of energy loss can lie far higher."], "structure": {"cell": {"a": 6.41}, "sites": [["Sc", "4a", 0, 0, 0], ["Rh", "4c", 0.25, 0.25, 0.25], ["Bi", "4b", 0.5, 0.5, 0.5]], "relaxed_in": "r²SCAN", "starting_structure": "a calculated one, made by putting other elements into a structure from the Materials Project or the Crystallography Open Database and relaxing it with the learned potential PET-OMat"}, "values": {"unscreened_plasma_energy_of_free_electrons_eV": 4.37, "lowest_plasmon_eV": 1.28, "interband_onset_eV": null, "width_of_clear_window_above_plasmon_eV": 0.0, "reflectance_percent": {"450 nm": 45, "550 nm": 42, "633 nm": 39, "650 nm": 38}, "permittivity_at_633_nm": {"ε1": 17, "ε2": 7.3}, "dip_in_reflectance": {"wavelength_nm": 420, "reflectance_percent": 42}, "interband_ε2": {"0.5 eV": 26, "0.75 eV": 6.4, "1 eV": 2.5, "1.25 eV": 1.2, "1.5 eV": 0.97, "2 eV": 8.6, "3 eV": 14, "5 eV": 13}, "colour_CIELAB": {"L*": 71, "a*": -3, "b*": -3, "C*": 4}, "sunlight_absorbed_by_an_opaque_piece_percent": 54, "daylight_through_a_10_nm_film_percent": 30, "absorption_of_a_small_sphere_in_water_um2_per_um3": {"400 to 700 nm": 8.8, "700 to 1350 nm": 12}, "mean_interband_ε2_from_800_to_2500_nm": 5.0}, "ground_state": {"method": "r²SCAN", "program": "dft", "energy_above_hull_meV_per_atom": 0, "magnetic_order": "none"}, "notes_on_the_results": {"notes": ["With the transitions between bands, the lowest plasmon lies at 1.28 eV, where the mean ε₁ rises through zero and ε₂, with the free electrons' part, is 2.1. With such a loss a zero counts only if its width is under a fifth of its energy, and this one's width is 0.14 eV, which depends on the assumed damping.", "Up to 8 eV, the mean ε₂ of the transitions between bands has local peaks of 19 at 2.6 eV and 15 at 4.1 eV. It is already over 1 at 0.3 eV, the lowest energy that is looked at, so no onset is given. But it falls under 1 higher up. Counting only energies below 5 eV, it stays there longest from 1.40 eV, and that stretch ends at 1.70 eV. It is over 1 at the plasmon, so no clear window, in which it would stay under 1, opens there.", "Between 0.5 and 5 eV, a small sphere of it in water absorbs with its most prominent peak at 1.18 eV, where its cross-section for each volume is 48 μm² per μm³ and ε is −3.2 + 2.6i. The sphere's plasmon needs ε₁ near −3.5 and a small ε₂."]}, "run_times": {"this_property": ["r²SCAN single point with independent-particle optics (3 atoms, 1,024 k-points, 30 empty bands, k·p interpolation between the k-points): 75 s on 4 vCPUs (AMD EPYC)."]}}